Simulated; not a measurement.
{"formula": "K5Pb2S5", "space_group": "C2/m", "property": "electric field gradients and quadrupole couplings", "method": {"name": "r²SCAN+rVV10", "program": "dft", "known_error": "In our tests on 74 crystals, 83 quadrupole couplings of various elements lay typically 10% from the measured ones, and within 25% four times in five, though small ones can be far off."}, "notes": ["The gradients are for atoms at rest. Vzz is the tensor's principal value of largest size. A coupling is the size of eQVzz/h, for the isotope's tabulated quadrupole moment Q (Stone, IAEA, INDC(NDS)-0833, 2021). A site's number counts its element's sites in the structure's order.", "Spin–orbit coupling is left out, which can move the gradients at and beside Pb. In our tests it moved some heavy elements' by next to nothing, and Bi's in Bi₂Se₃ by over half.", "We haven't compared a gradient at Pb with measurement, so the known error doesn't cover it."], "caution": "Some of these results are doubtful; see the notes after them.", "values": {"sites": {"K1": {"Vzz_1e21_V_per_m2": 2.69, "asymmetry": 0.2, "Vzz_axis": "at 83° to its shortest bond (to S)", "isotope": "39K", "quadrupole_coupling_size_MHz": 3.93, "highest_NQR_line_MHz": 1.98}, "K2": {"Vzz_1e21_V_per_m2": 2.37, "asymmetry": 0.24, "Vzz_axis": "towards a neighbouring S", "isotope": "39K", "quadrupole_coupling_size_MHz": 3.45, "highest_NQR_line_MHz": 1.74}, "K3": {"Vzz_1e21_V_per_m2": 2.18, "asymmetry": 0.16, "Vzz_axis": "towards a neighbouring K", "isotope": "39K", "quadrupole_coupling_size_MHz": 3.17, "highest_NQR_line_MHz": 1.59}, "Pb": {"Vzz_1e21_V_per_m2": -31.0, "asymmetry": 0.29}, "S1": {"Vzz_1e21_V_per_m2": 17.0, "asymmetry": 0.04, "isotope": "33S", "quadrupole_coupling_size_MHz": 28.6, "highest_NQR_line_MHz": 14.3}, "S2": {"Vzz_1e21_V_per_m2": 8.53, "asymmetry": 0.52, "isotope": "33S", "quadrupole_coupling_size_MHz": 14.3, "highest_NQR_line_MHz": 7.47}, "S3": {"Vzz_1e21_V_per_m2": 11.2, "asymmetry": 0.07, "isotope": "33S", "quadrupole_coupling_size_MHz": 18.8, "highest_NQR_line_MHz": 9.38}}}, "structure": {"cell": {"a": 14.289, "b": 4.493, "c": 12.159, "beta": 109.96}, "sites": [["K", "2a", 0, 0, 0], ["K", "4i", 0.1619, 0, 0.5593], ["K", "4i", 0.245, 0, 0.8595], ["Pb", "4i", 0.4503, 0, 0.703], ["S", "2d", 0, 0.5, 0.5], ["S", "4i", 0.1644, 0, 0.289], ["S", "4i", 0.3969, 0, 0.1095]], "relaxed_in": "r²SCAN+rVV10", "starting_structure": "a calculated one from the Alexandria database"}, "ground_state": {"method": "r²SCAN+rVV10", "program": "dft", "energy_above_hull_meV_per_atom": 45, "magnetic_order": "none"}, "notes_on_the_results": {"notes": ["At Pb, S1, S2 and S3, a coarser mesh of k-points may change the gradient by up to a quarter, or by 0.04 × 10²¹ V/m² where it is small."]}, "run_times": {"this_property": ["r²SCAN+rVV10 single point with electric field gradients, 2 runs (12 atoms): 16 s (576 k-points) and 23 s (288 k-points) on 16 vCPUs."]}}